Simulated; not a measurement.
{"material": "amorphous C₅₅H₃₅Si₁₀ at 2.283 g/cm³", "nominal_atomic_percent": {"C": 55.0, "H": 35.0, "Si": 10.0}, "how_its_cells_were_made": "Learned potentials (NEPs) cooled 6 melts of about 132 atoms (starting temperature 4000 K) at 8.8 to 35 K/ps, at the stated density. Of several coolings of each, the amorphous one of lowest energy was annealed by the learned potential PET-MAD. The amorphous ones were 6 from NEP89. VASP, in r²SCAN+rVV10 without spin, then relaxed each glass's atoms at 0 K. Springs hindered gas molecules from forming while it was hot. The density is an input. So fast a quench leaves far more dangling bonds than a real film has, and the composition may really crystallise or unmix.", "cell": "Number 3 of 6. One cell's values scatter about the glass's.", "atoms_in_the_cell": {"C": 73, "H": 46, "Si": 13}, "structure": {"method": "A learned potential's quench, last relaxed in r²SCAN+rVV10 by our DFT code.", "cubic_cell_side_angstrom": 9.786, "positions_angstrom": {"C": [[4.93, 6.54, 7.04], [3.77, 4.6, 6.02], [0.82, 4.48, 8.48], [8.33, 9.74, 3.21], [2.09, 7.09, 9.25], [8.57, 0.15, 5.85], [1.71, 0.28, 6.37], [7.84, 7.8, 4.83], [3.82, 3.28, 3.79], [6.08, 9.45, 5.58], [9.52, 0.47, 2.63], [4.71, 5.58, 5.85], [6.21, 4.0, 0.91], [9.05, 8.03, 0.55], [8.84, 3.07, 2.81], [5.7, 5.87, 2.25], [3.72, 0.2, 4.73], [8.13, 6.25, 4.7], [8.35, 7.87, 7.29], [5.0, 5.62, 8.28], [7.96, 4.18, 8.74], [2.36, 0.32, 5.01], [7.17, 0.8, 3.26], [1.14, 3.63, 6.33], [3.92, 8.81, 8.15], [7.85, 1.16, 8.66], [5.01, 3.77, 3.11], [5.34, 9.3, 8.28], [8.72, 8.43, 5.91], [1.81, 0.02, 0.58], [7.64, 8.32, 0.99], [5.89, 5.37, 0.93], [3.58, 5.24, 8.39], [1.64, 4.45, 7.32], [5.76, 6.21, 9.46], [1.15, 7.55, 8.52], [1.89, 6.49, 2.57], [7.31, 3.85, 5.35], [1.46, 7.91, 2.8], [0.24, 2.51, 1.1], [9.32, 3.66, 8.16], [1.44, 4.9, 9.64], [9.13, 1.76, 1.99], [5.64, 3.22, 1.94], [9.56, 3.09, 6.64], [7.15, 1.93, 0.01], [3.26, 3.66, 5.02], [9.69, 3.7, 1.75], [2.52, 1.96, 8.66], [7.36, 7.64, 2.31], [6.42, 8.22, 5.0], [6.98, 0.98, 7.63], [8.22, 8.29, 3.41], [7.18, 0.57, 6.19], [2.72, 5.62, 9.47], [5.55, 7.31, 4.21], [3.0, 4.77, 7.26], [5.88, 7.3, 2.65], [1.88, 3.27, 5.24], [7.1, 3.29, 9.71], [4.61, 1.27, 6.74], [7.07, 5.4, 5.34], [8.73, 3.32, 5.35], [9.55, 5.98, 5.13], [9.41, 3.07, 4.19], [9.33, 0.69, 8.55], [2.53, 6.09, 3.89], [5.65, 5.79, 4.7], [4.83, 0.32, 5.62], [5.45, 5.09, 3.37], [5.53, 1.0, 7.91], [3.84, 7.66, 7.06], [1.08, 2.74, 4.13]], "H": [[1.94, 5.43, 4.49], [7.31, 8.08, 7.5], [6.95, 7.99, 0.23], [7.33, 4.52, 7.91], [9.19, 7.85, 3.25], [1.02, 8.01, 3.79], [2.86, 7.2, 7.06], [7.38, 1.75, 3.72], [5.53, 4.72, 7.96], [9.76, 8.2, 5.71], [2.51, 2.8, 7.99], [8.76, 0.43, 4.81], [7.5, 9.4, 1.04], [9.43, 2.78, 8.78], [5.27, 1.65, 8.74], [4.56, 2.32, 6.45], [8.25, 1.53, 1.38], [1.44, 9.01, 6.59], [5.9, 7.02, 6.9], [3.31, 5.68, 0.59], [2.71, 6.98, 4.5], [7.82, 6.66, 2.15], [3.24, 2.22, 9.44], [5.92, 8.74, 7.57], [8.09, 5.98, 3.65], [5.81, 9.15, 9.24], [6.73, 6.49, 9.06], [2.41, 8.45, 2.93], [8.48, 6.79, 7.33], [7.0, 1.52, 5.68], [2.73, 6.58, 1.87], [8.2, 5.08, 9.31], [5.52, 9.39, 0.94], [6.77, 3.46, 6.22], [0.14, 5.12, 4.61], [7.02, 5.69, 6.39], [4.51, 7.59, 4.31], [3.93, 8.14, 6.1], [0.42, 6.8, 4.86], [7.8, 3.41, 2.77], [9.24, 6.94, 0.58], [9.67, 5.82, 6.19], [5.27, 7.15, 9.73], [3.48, 5.62, 3.7], [6.8, 3.44, 4.48], [6.43, 0.3, 3.83]], "Si": [[4.66, 8.44, 1.73], [1.16, 5.0, 1.64], [0.05, 1.13, 6.78], [1.39, 0.97, 3.63], [2.31, 3.23, 2.64], [0.55, 8.92, 1.57], [9.43, 8.56, 8.61], [3.04, 8.54, 9.77], [4.29, 0.46, 2.97], [0.97, 1.43, 9.52], [3.07, 0.62, 7.54], [6.06, 1.45, 1.77], [2.65, 1.18, 1.74]]}}, "density": {"method": "It's an input.", "g_per_cm3": 2.28}, "pressure": {"method": "The static pressure at that density, in r²SCAN+rVV10 by our DFT code.", "known_error": "It was within 1.5 GPa of VASP's in 19 films. It depends on the quench, and isn't a prediction of a deposited film's stress.", "gpa": 9.2}, "thermal_conductivity": {"method": "Calculated by the harmonic theory of Allen and Feldman, in r²SCAN+rVV10 without spin, by our plane-wave PAW DFT code. That relaxed the cell's atoms again at its volume, to 0.003 eV/Å, and found its force constants by perturbation theory, at 500 eV and the k-point (¼, ¼, ¼). They were interpolated to 4×4×4 wavevectors. The long-ranged forces of the Born charges are left out in this cell, where the filled and empty levels at that k-point, which may be a defect's, lie within 0.5 eV, and the levels there are smeared by 0.05 eV. A mode's diffusivity sums its couplings to the others by the heat flux, and we gave that sum's delta function a Gaussian's standard deviation of 2.4 meV, which is four spacings of the lower half of the modes. The modes have Bose–Einstein statistics, and the structure is frozen at every temperature. Anharmonicity, the long free paths of sound waves, any electrons' heat and a film's interfaces are left out.", "known_error": "It failed its check, and can read far too low. For 17 films of silicon nitride, silicon and carbon at room temperature, it gave a median 0.7 of the measured value, and 0.4 to 1.0 for eight in ten. It told them apart no better than one constant does. Hydrogenated silicon came out at a third of the measured value, and a bulk diamond-like carbon at under a tenth. Three carbon films read 0.8 to 1.5 at room temperature, and 0.4 to 0.9 at 100 K.", "cautions": ["Some of these results are doubtful; see the notes after them."], "at_300_k_w_per_m_k": 1.06, "along_x_y_and_z_at_300_k_w_per_m_k": [1.11, 0.85, 1.22], "by_temperature_w_per_m_k": {"100 K": 0.367, "150 K": 0.599, "200 K": 0.79, "250 K": 0.942, "300 K": 1.06, "400 K": 1.23, "500 K": 1.34, "600 K": 1.41}, "notes_on_the_results": {"cautions": ["In this cell, halving or doubling the Gaussian changes the value at 100 K by 15%."]}}, "run_times": ["r²SCAN+rVV10 relaxation, perturbation theory and Allen–Feldman sums in our DFT code (132 atoms): 559 s on 16 vCPUs (AMD EPYC)."]}